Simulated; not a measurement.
{"formula": "PbCN2", "space_group": "Pnma", "property": "Seebeck coefficient against doping and temperature", "of": {"carriers": "electrons"}, "method": {"name": "Boltzmann equation at a constant relaxation time, on HSE06's bands with spin–orbit coupling, as our own script fitted them to its levels and r²SCAN's", "program": "The DFT code and BoltzTraP2 26.3.1", "known_error": "In our only tests with gaps over 1 eV in r²SCAN, on three oxides and TiCoSb, whose gaps reach 2.2 eV, it fell short of all 14 measured coefficients, typically by a third. Our checks add no k-points between the lines that a note describes, so a value can occasionally be off by several times what they show, above all where many bands cross near an edge, as in a supercell."}, "notes": ["Each mass is that of one parabolic band with as many electrons and the same conductivity or Seebeck coefficient.", "The values without an axis are for grains of all orientations side by side.", "While one sign of carrier conducts, the coefficient depends on how the relaxation time changes with energy, and not on its length. The second set of values has scattering in proportion to the density of states, which in doped crystals missed measurements by more, nearly always falling short, and sometimes had the wrong sign.", "The highest power factor is sought among the dopings of 10¹⁷ to 10²¹ per cm³ that give the coefficient the carriers' own sign, and leave the Fermi level within 0.5 eV of the gap.", "Doping only moves the Fermi level in the static crystal's bands, which is crude at 10²¹ per cm³. Phonon drag and polarons are left out, and whether the crystal can be so doped or so heated isn't calculated.", "The remaining notes are on the crystal's structure and ground state.", "With spin–orbit coupling a gap in r²SCAN+rVV10 is usually too narrow, so it needn't be nearer the real one than the gap without."], "caution": "The crystal's structure or ground state is in some doubt; see the notes after the results.", "values": {"net_doping_per_cm3": [1e+18, 1e+19, 1e+20, 1e+21], "seebeck_coefficient_microvolt_per_K": {"300 K": [-489, -294, -120, -27], "600 K": [-579, -381, -192, -53], "900 K": [-630, -432, -239, -77]}, "seebeck_coefficient_with_scattering_by_density_of_states_microvolt_per_K": {"300 K": [-443, -249, -82, -17], "600 K": [-527, -330, -143, -30], "900 K": [-577, -379, -187, -45]}, "seebeck_coefficient_by_axis_microvolt_per_K": {"a": {"300 K": [-492, -296, -124, -35], "600 K": [-588, -390, -203, -67], "900 K": [-645, -447, -255, -94]}, "b": {"300 K": [-490, -294, -122, -32], "600 K": [-584, -386, -198, -59], "900 K": [-637, -439, -246, -81]}, "c": {"300 K": [-486, -290, -115, -4], "600 K": [-566, -368, -177, -18], "900 K": [-606, -408, -212, -36]}}, "conductivity_over_relaxation_time_1e18_per_ohm_m_s": {"300 K": [0.05, 0.5, 4.8, 33], "600 K": [0.046, 0.46, 4.4, 32], "900 K": [0.042, 0.42, 4.1, 31]}, "conductivity_over_relaxation_time_by_axis_1e18_per_ohm_m_s": {"a": {"300 K": [0.053, 0.53, 5.2, 46], "600 K": [0.052, 0.51, 5.1, 45], "900 K": [0.05, 0.5, 4.9, 44]}, "b": {"300 K": [0.038, 0.38, 3.7, 30], "600 K": [0.036, 0.36, 3.5, 29], "900 K": [0.034, 0.34, 3.3, 27]}, "c": {"300 K": [0.058, 0.58, 5.5, 24], "600 K": [0.051, 0.51, 4.8, 23], "900 K": [0.043, 0.42, 4.0, 21]}}, "fermi_level_above_the_conduction_band_bottom_eV": {"300 K": [-0.08, -0.02, 0.07, 0.31], "600 K": [-0.22, -0.1, 0.04, 0.31], "900 K": [-0.38, -0.2, -0.01, 0.3]}, "conductivity_mass_in_electron_masses": {"300 K": [0.56, 0.57, 0.59, 0.85], "600 K": [0.61, 0.61, 0.63, 0.87], "900 K": [0.67, 0.67, 0.69, 0.91]}, "seebeck_mass_in_electron_masses": {"300 K": [0.97, 0.97, 0.97, 0.89], "600 K": [0.97, 0.97, 0.97, 0.89], "900 K": [0.96, 0.96, 0.96, 0.89]}, "highest_power_factor_over_relaxation_time_1e10_W_per_m_K2_s": {"300 K": 7.0, "600 K": 17, "900 K": 27}, "doping_at_that_power_factor_per_cm3": {"300 K": 8e+19, "600 K": 2e+20, "900 K": 3e+20}, "seebeck_coefficient_at_that_power_factor_microvolt_per_K": {"300 K": -137, "600 K": -150, "900 K": -162}, "gap_of_these_bands_eV": 2.37}, "structure": {"cell": {"a": 5.535, "b": 3.83, "c": 11.714}, "sites": [["Pb", "4c", 0.1097, 0.25, 0.1378], ["C", "4c", 0.3814, 0.25, 0.9005], ["N", "4c", 0.0812, 0.25, 0.6425], ["N", "4c", 0.1723, 0.25, 0.9392]], "relaxed_in": "r²SCAN+rVV10", "starting_structure": "a calculated one from the Materials Project"}, "ground_state": {"method": "r²SCAN+rVV10", "program": "dft", "energy_above_hull_meV_per_atom": 53, "magnetic_order": "none"}, "notes_on_the_results": {"notes": ["The bands are r²SCAN's, corrected by a fit to HSE06's own levels at 38 k-points. Near the edges the fit misses a point that is left out of it by about 2 meV, on average.", "The bands have a gap of 2.37 eV, against a gap of 1.88 eV in r²SCAN with spin–orbit coupling.", "Within 0.3 eV of their bottom, the conduction bands have minima at the zone-boundary point k = (0.5, 0, 0.5) (one valley, shared by 2 bands). Here k is in the reciprocal axes of the conventional cell. Valleys with a barrier of under 15 meV between them count as one. Where two bands cross, the interpolation can make the crossing look like a valley.", "The sums count the calculated bands' states within 1.2 eV of the band edges, with BoltzTraP2's limit on the Fermi function's argument (fd._FD_XMAX) set to 60. For the second set, our script finds the mean squared velocity at each energy in bins of 0.005 meV, on up to eight randomly shifted k-meshes.", "BoltzTraP2 interpolated the bands from 1,554 k-points that symmetry leaves distinct, and misses further points near the edges by about 1 meV. The crystal's lattice planes lie up to 11.7 Å apart, so each k-point near a band edge was put on a line of 16 across the zone, at right angles to those planes. As a check, the sums were repeated with lines of half as many, and with a Fourier series that is smoother from one line to the next, each time with other random shifts. That changes the given tables of Seebeck coefficients and conductivities by 2% or less, with a coefficient's size taken as at least 86 μV/K and at most 500.", "The remaining notes are on the crystal's structure and ground state.", "Spin–orbit coupling narrows the gap in r²SCAN+rVV10 little, if at all. In our tests on such compounds of Pb, Bi or Po, that gap was typically 20 to 30% narrower than HSE06's, which may itself be too wide."]}, "run_times": {"this_property": ["r²SCAN single point, 2 runs (16 atoms): 8 s (32 k-points) and 17 s (160 k-points) on 4 vCPUs (AMD EPYC).", "r²SCAN single point with band energies (16 atoms, 32 k-points, bands at 82 k-points): 7 s on 16 vCPUs (AMD EPYC).", "r²SCAN single point with band energies, 3 runs (16 atoms, 32 k-points): from 8 s (bands at 5 k-points) to 12 s (bands at 38 k-points) on 4 vCPUs (AMD EPYC), summing to 30 s.", "r²SCAN+SOC single point with band energies, 9 runs (16 atoms, 32 k-points): from 9 s (bands at 8 k-points) to 38 s (bands at 123 k-points) on 16 vCPUs, summing to 3.4 min.", "Gaussian-process model of a hybrid's correction to the bands, 3 runs: 2 s each on 4 vCPUs (AMD EPYC), summing to 6 s.", "HSE06+SOC single point with band energies, 2 runs (16 atoms, 18 k-points, light settings): 66 s (bands at 12 k-points) and 1.7 min (bands at 18 k-points) on 16 vCPUs (AMD EPYC).", "r²SCAN+SOC single point with band energies, 8 runs (16 atoms, 32 k-points, bands at 132 k-points): 35 s to 1.8 min each on 16 vCPUs (Intel Xeon), summing to 9.2 min.", "BoltzTraP2, band interpolation and Boltzmann transport, 3 runs (16 atoms, 11 bands): from 34 s (886 irreducible k-points) to 79 s (1,554 irreducible k-points) on 4 vCPUs (Intel Xeon), summing to 2.5 min.", "BoltzTraP2, band interpolation and search for valleys (16 atoms, 11 bands, 504 irreducible k-points): 18 s on 4 vCPUs (Intel Xeon).", "Together these used 4.4 vCPU-hours."]}}